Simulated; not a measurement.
{"formula": "CsCdAuSe2", "space_group": "Cmme", "property": "relaxed structure and formation energy", "method": {"name": "r²SCAN+rVV10", "program": "our DFT code"}, "notes": ["A learned potential took the relaxation's first steps, and DFT finished it. No distortion of lower symmetry was looked for, except any that an order of spins or orbitals brings, so the crystal may be unstable against one.", "The values with spin–orbit coupling rest on a further run, with no atom moved. All the others leave it out. In our tests on six compounds, our DFT code and VASP differed by 0.01 eV per atom on average in the coupling's effect on the formation energy.", "The hull is built from a list of measured and predicted phases of these elements, in the same method. Most of those were relaxed by a learned potential and then loosely by DFT, which in a few left the potential's cell as it was.", "In our tests the cohesive energies of 22 transition metals missed by 0.4 eV per atom on average, and a compound carries its elements' errors in proportion.", "The formation energy is relative to bcc Cs, hcp Cd, fcc Au and trigonal Se.", "Our list of phases has no other structure of this formula, so none was compared.", "The gap in r²SCAN+rVV10 is typically 20 to 30% too narrow, by our tests."], "structure": {"cell": {"a": 6.638, "b": 14.254, "c": 6.362}, "sites": [["Cs", "4g", 0, 0.25, 0.2735], ["Cd", "4a", 0.25, 0, 0], ["Au", "4d", 0, 0, 0.5], ["Se", "8m", 0, 0.114, 0.7846]], "relaxed_in": "r²SCAN+rVV10", "before_relaxation": {"source": "a calculated one, made by putting other elements into a structure from the Materials Project or the Crystallography Open Database and relaxing it with the learned potential PET-OMat", "space_group": "Cmme", "cell": {"a": 7.022, "b": 14.383, "c": 6.577}, "sites": [["Cs", "4g", 0, 0.25, 0.2716], ["Cd", "4a", 0.25, 0, 0], ["Au", "4d", 0, 0, 0.5], ["Se", "8m", 0, 0.1086, 0.7874]]}}, "values": {"formation_energy_eV_per_atom": -0.843, "energy_above_hull_meV_per_atom": 0, "cohesive_energy_eV_per_atom": 3.11, "band_gap_eV": 2.25, "gap_is_direct": false, "least_direct_gap_eV": 2.52, "density_g_per_cm3": 6.62, "volume_Å3_per_atom": 30.1, "magnetic_order": "none", "formation_energy_with_spin_orbit_eV_per_atom": -0.832, "band_gap_with_spin_orbit_eV": 2.2, "least_direct_gap_with_spin_orbit_eV": 2.35, "dimensions_of_bonding": 3, "is_polar": false, "nearest_neighbours_Å": {"Au–Se": 2.43, "Cd–Se": 2.7, "Cs–Se": 3.67}, "neighbours": {"Cs": "8 Se (2 at 3.67, 2 at 3.79 and 4 at 3.86 Å) and 2 Au at 3.84 Å [CsSe₈ cube]", "Cd": "4 Se at 2.70 Å and 2 Cd at 3.32 Å [CdSe₄ tetrahedron, angles 104 to 119°]", "Au": "2 Se at 2.43 Å (180° apart)", "Se": "1 Au at 2.43 Å, 2 Cd at 2.70 Å and 4 Cs (1 at 3.67, 1 at 3.79 and 2 at 3.86 Å)"}, "shortest_distances_of_other_pairs_Å": {"Au–Au": 3.32, "Cd–Au": 3.59}, "lowest_mixture_of_other_formulas": [{"formula": "Cs2Cd3Se4", "space_group": "Ibam", "share_of_atoms": 0.6, "formation_energy_eV_per_atom": -1.053, "structure_is_by_analogy": true}, {"formula": "CsAu3Se2", "space_group": "P-3m1", "share_of_atoms": 0.4, "formation_energy_eV_per_atom": -0.477, "structure_is_from": "the Materials Project"}], "energy_above_that_mixture_meV_per_atom": -20}, "notes_on_the_results": {"notes": ["Through its 4 Se, Cd shares edges with 2 Cd. That count leaves out Cs and Au.", "The relaxed crystal is itself among the listed phases, one from OQMD.", "No moments survive from a start with parallel spins.", "The band gap is indirect, from the zone-boundary point k = (0, 0, 0.5) to Γ. The least direct gap lies at Γ. Here k is in the reciprocal axes of the conventional cell."], "on_the_method": {"known_error": "On compounds with a large volume per atom in our tests, it missed measured formation enthalpies by 0.06 eV per atom and volumes by 1.7% on average. Its competing phases and elements may have used any of our builds. Put on one zero, their energies agreed within 0.13 meV per atom in nine of ten, but about one magnetic run in fifty ended in another state."}}, "run_times": {"relaxation_and_ground_state": ["Our DFT code, r²SCAN+rVV10 single point, 3 runs (10 atoms): from 8 s (3×3×3 k-mesh) to 24 s (128 k-points) on 4 vCPUs (Intel Xeon), summing to 48 s.", "Our DFT code, r²SCAN+rVV10 relaxation (10 atoms, 36 k-points, 5 steps): 17 s on 4 vCPUs (Intel Xeon).", "Our DFT code, r²SCAN+rVV10 single point with band energies (10 atoms, 36 k-points, bands at 63 k-points): 8 s on 16 vCPUs (AMD EPYC).", "Our DFT code, r²SCAN+rVV10 single point with band energies, 2 runs (10 atoms, 36 k-points): 13 s (bands at 14 k-points) and 18 s (bands at 26 k-points) on 4 vCPUs (Intel Xeon).", "Our DFT code, r²SCAN+rVV10+SOC single point with band energies (10 atoms, 3×3×3 k-mesh, bands at 10 k-points): 12 s on 16 vCPUs (Intel Xeon).", "Together these used 12 vCPU-minutes."]}}